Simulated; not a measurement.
{"property": "XPS core-level shifts at a defect", "host": "α-Al₂O₃", "formula": "Al2O3", "space_group": "R-3c", "defect": "N on a site of O next to Si on a site of Al", "symbol": "N_O–Si_Al(-2)", "charge": -2, "series": ["Core-level shifts of N in α-Al₂O₃", "Core-level shifts of Si in α-Al₂O₃", "Core-level shifts of the host's atoms around a guest on a site of O next to Si on a site of Al in α-Al₂O₃"], "method": "Every value is calculated by DFT, and not measured, in the plane-wave PAW program VASP 6.6.1. The cell has 190 sites, on a lattice from r²SCAN in our DFT code, with one mean-value k-point, a cutoff of 410 eV and the PAW files Al_GW, N, O and Si_GW. The start is the lowest state of this charge in an earlier search of many sites, shapes and spins, in r²SCAN and HSE06. Its relaxation is in the meta-GGA r²SCAN, as a closed shell. That state's bonds, charges and core levels are used to choose at most three atoms, within 5.5 Å of the defect. On that structure, r²SCAN, the screened hybrid HSE06 and the GGA PBEsol give each one's binding energy as the difference of two total energies (ΔSCF), without and with a whole core hole. Its electron leaves the cell, the valence electrons relax, and the atoms and the other core electrons are held. The hole has no spin, and there is no spin–orbit coupling. Such an energy holds a constant of the PAW file, so only its shift is given, from a reference in the same supercell. Our own code aligns each cell with the perfect one by its far atoms' core levels, and takes out the potential of a charged defect's images, as Kumagai and Oba's point charges (Phys. Rev. B 89, 195205) in the crystal's calculated static permittivity. Bader charges are from critic2, with the smooth valence density summed in the whole density's basins, so they can differ from all-electron ones. The warm-ups start from neutral atoms' density, which in a charged cell draws a harmless warning from VASP's mixer (BRMIX).", "definitions": "A positive shift is to a higher binding energy. It's that between two peaks of one sample, with one Fermi level, in the limit of few defects. A defect that moves the Fermi level also moves all the peaks together, which isn't counted. A charged defect's own potential is counted, with no screening by free carriers or by a nearby defect of the other sign. The initial-state part is from the Kohn–Sham core level in the ground state, and the screening part is the rest, which is negative where the electrons screen the hole better than at the reference. The final state is the one that an SCF with a closed shell reached, and there are no satellites, widths or intensities. Few atoms lie beside a dilute defect, so a shift doesn't show that its peak could be seen. A small v is a vacancy.", "lab_check": "This method missed its lab check, whose mark was a mean miss of 25%. On 36 shifts of a host's atom with one or two known bonds changed, r²SCAN's mean miss was 0.63 eV, or 56% of the measured shifts' mean size (59% in HSE06 and 52% in PBEsol). Of the 34 that were measured at 0.3 eV or more, it gave 33 the right sign and 1 almost no shift, but it gave the smaller shift of Si–H in silicon the wrong sign. All are lines of O, C, Si, Ge or As, so no metal's line was checked, and none was measured at a lone defect in a bulk crystal. They are of the same bond at a surface, at an interface or in a film, where its strain, screening and charge differ. Our shift was too large in 13 of the 14 where our defect was charged (mostly O–H), and too small in 15 of the 22 where it was neutral. On 6 shifts between two forms of a guest, mostly in heavily doped or implanted samples, r²SCAN's mean miss was 2.55 eV (89%), with every sign right. Most of that miss is from two shifts in SiO₂ between forms of opposite charge, which it made about 2.5 times too large.", "known_error": "In our tests in r²SCAN, a cell about twice as large moved 35 shifts at 16 charged defects by a mean 0.02 eV (1.5% of their mean size) and at most 0.08, and 12 shifts at 6 neutral ones by a mean 0.04 eV (6%) and at most 0.15, at a deep defect in silicon. A cutoff of 600 eV with harder PAW files for the light elements moved 20 shifts by a mean 0.01 eV (0.7%). Like atoms' core levels in the perfect cells differ by up to 0.04 eV, and mostly by under 0.01, so a shift of under 0.1 eV means little. Searching 61 defects again, with three times the random moves, found a lower state at 7 of their 183 stable charges (4%).", "notes": ["In our tests on a few gas molecules, the frozen core of this PAW file for Si made Si 2p shifts about 10% larger than all-electron ΔSCF's in PySCF with bonds to F or Cl, and about 20% with bonds to O.", "In our tests on a few gas molecules, the frozen core of this PAW file for Al put two Al 2p shifts a mean 0.15 eV (12%) off all-electron ΔSCF's in PySCF."], "lines": [{"line": "N 1s", "atom": "N1", "which": "the defect's own N", "neighbours_in_r²SCAN": "1 Si at 1.69 Å and 3 Al at 1.88 to 1.96 Å", "Bader_charge_in_r²SCAN_e": -2.32, "against": "the line of N_O(-1) in the same crystal", "shift_eV": {"r²SCAN": 0.63, "HSE06": 0.63, "PBEsol": 0.58}, "agreement_between_methods": "The three methods agree on the sign. They span 0.05 eV, or 8% of their mean size.", "parts_in_r²SCAN_eV": {"initial_state": 0.79, "screening": -0.16}, "alignment_and_images_included_in_r²SCAN_eV": -0.28, "reference_sites_in_r²SCAN": [{"neighbours": "4 Al at 1.82 to 1.89 Å", "Bader_charge_e": -2.32}]}, {"line": "Si 2p", "atom": "Si2", "which": "the defect's own Si", "neighbours_in_r²SCAN": "1 N at 1.69 Å and 2 O at 1.76 Å", "Bader_charge_in_r²SCAN_e": 1.72, "against": "the line of Si_Al(+1) in the same crystal", "shift_eV": {"r²SCAN": -4.89, "HSE06": -4.8, "PBEsol": -4.52}, "agreement_between_methods": "The three methods agree on the sign. They span 0.37 eV, or 8% of their mean size.", "parts_in_r²SCAN_eV": {"initial_state": -4.68, "screening": -0.21}, "alignment_and_images_included_in_r²SCAN_eV": -0.98, "reference_sites_in_r²SCAN": [{"neighbours": "6 O at 1.76 to 1.87 Å", "Bader_charge_e": 3.21}]}, {"line": "Al 2p", "atom": "Al6", "which": "the Al whose bonds the defect changes most, or one of several such, which is on or near a site of its own, 1.9 Å from the nearest part of the defect", "neighbours_in_r²SCAN": "5 O at 1.77 to 2.13 Å and 1 N at 1.91 Å", "Bader_charge_in_r²SCAN_e": 2.5, "against": "the line of Al in the perfect crystal", "shift_eV": {"r²SCAN": -1.39, "HSE06": -1.38, "PBEsol": -1.35}, "agreement_between_methods": "The three methods agree on the sign. They span 0.04 eV, or 3% of their mean size.", "parts_in_r²SCAN_eV": {"initial_state": -1.3, "screening": -0.09}, "alignment_and_images_included_in_r²SCAN_eV": -0.61, "reference_sites_in_r²SCAN": [{"neighbours": "6 O at 1.86 to 1.97 Å", "Bader_charge_e": 2.51}]}], "structure_in_r²SCAN": {"shape": "One N lies on a 4-fold site of O, with 1 Si at 1.69 Å and 3 Al at 1.88 to 1.96 Å. One Si lies between the sites, with 1 N at 1.69 Å and 2 O at 1.76 Å. A 6-fold site of Al is empty, 1.87 Å from the N and 1.35 Å from the Si. Those two atoms are 1.69 Å apart.", "largest_force_eV_per_Å": 0.02, "triplet_above_the_closed_shell_at_this_structure_and_k_point_eV": 3.71, "nearest_and_most_shifted_atoms": {"columns": "atom, x, y and z (Å from the defect's middle), Bader charge (e), and initial-state shift (eV; Al 2p, N 1s, O 1s and Si 2p) from its own site in the perfect crystal, or for one of the defect's own atoms from its reference", "rows": ["N1 -0.489 0.979 0.128 -2.32 +0.79", "Si2 0.236 -0.469 0.609 +1.72 -4.68", "O3 1.919 -0.598 0.129 -1.70 +0.00", "O4 -0.646 -1.908 0.123 -1.70 +0.00", "Al5 -2.175 0.883 0.956 +2.49 -1.04", "Al6 0.265 2.079 -1.232 +2.50 -1.30", "Al7 0.224 2.276 1.417 +2.50 -1.04", "O8 1.026 -1.846 -2.176 -1.65 -1.82", "O9 -1.296 -0.524 -2.201 -1.65 -1.92", "O10 1.041 0.825 -2.208 -1.65 -2.01", "Al11 0.261 -0.529 2.942 +2.45 -0.93", "Al12 0.257 -0.508 -3.208 +2.52 -1.41", "O13 -0.476 3.545 0.127 -1.67 -0.89", "O14 1.296 1.082 2.365 -1.69 -1.13", "O15 -1.641 -0.423 2.370 -1.69 -1.12", "O16 1.761 2.264 0.105 -1.68 -0.92", "O17 1.136 -2.226 2.382 -1.69 -1.09"]}, "references": {"N_O(-1)": "One N lies on a 4-fold site of O, with 4 Al at 1.82 to 1.89 Å.", "Si_Al(+1)": "One Si lies on a 6-fold site of Al, with 6 O at 1.76 to 1.87 Å."}, "primitive_cell_Å": ["-4.7596 0.0000 0.0000", "2.3798 -4.1219 0.0000", "-2.3798 1.3740 4.3321"], "supercell_matrix": [[-2, -3, -1], [0, 2, -1], [3, 0, -1]], "nearest_image_Å": 12.7}, "run_times": ["r²SCAN relaxation in VASP, with core levels and a triplet's single point, 3 runs (190 atoms): 410 to 1,030 s each on 16 vCPUs (AMD EPYC).", "r²SCAN relaxation of the perfect cell in VASP, with core levels and Bader charges (190 atoms): 284 s on 16 vCPUs (AMD EPYC).", "r²SCAN single point in VASP, and its Bader charges in critic2, 4 runs (190 atoms): 181 to 268 s each on 16 vCPUs (AMD EPYC).", "r²SCAN single points without a core hole and with each, in VASP, from a semilocal warm-up, 5 runs (190 atoms): 301 to 792 s each on 16 vCPUs (AMD EPYC, Intel Xeon).", "HSE06 single point without a core hole, in VASP, from a semilocal warm-up, 4 runs (190 atoms): 892 to 979 s each on 16 vCPUs (AMD EPYC, Intel Xeon).", "HSE06 single point with a core hole, in VASP, from a semilocal warm-up, 7 runs (190 atoms): 883 to 1,592 s each on 16 vCPUs (AMD EPYC, Intel Xeon).", "PBEsol single points without a core hole and with each, in VASP, from a semilocal warm-up, 5 runs (190 atoms): 177 to 419 s each on 16 vCPUs (AMD EPYC, Intel Xeon).", "PBEsol single point without a core hole, in VASP, from a semilocal warm-up (190 atoms): 63 s on 16 vCPUs (Intel Xeon)."]}